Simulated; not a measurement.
{"formula": "BaV2Cl6", "space_group": "P-31m", "property": "electric field gradients and quadrupole couplings", "method": {"name": "r²SCAN+U+rVV10 (U = 1 eV on V)", "program": "dft", "known_error": "In our tests on 74 crystals, none a known magnet or with a U, 83 quadrupole couplings lay typically 10% from the measured ones, but small ones can be far off, and in four salts with nearly degenerate d orbitals Fe's Mössbauer splittings were mostly 1.6 to 3 times too large."}, "notes": ["The gradients are for atoms at rest. Vzz is the tensor's principal value of largest size. A coupling is the size of eQVzz/h, for the isotope's tabulated quadrupole moment Q (Stone, IAEA, INDC(NDS)-0833, 2021).", "The gradients are those of the magnetic state, whose order, uneven filling of the orbitals or slight distortion can give a site a gradient or an asymmetry that the structure's symmetry forbids. Where it makes a site's atoms differ, the largest is given. An NQR line leaves out the hyperfine field of that order, which would split it.", "The remaining notes are on the crystal's structure and ground state.", "In our tests on five chlorides and bromides, the gap in r²SCAN with a U was up to 1.5 eV too narrow.", "r²SCAN+U+rVV10 can choose the wrong magnetic order, or give one to a crystal that really has none."], "caution": "The crystal's structure or ground state is in some doubt; see the notes after the results.", "structure": {"cell": {"a": 6.496, "c": 6.604}, "sites": [["Ba", "1a", 0, 0, 0], ["V", "2d", "1/3", "2/3", 0.5], ["Cl", "6k", 0.37, 0, 0.2854]], "relaxed_in": "r²SCAN+U+rVV10 (U = 1 eV on V)", "starting_structure": "a calculated one from the Alexandria database"}, "values": {"sites": {"Ba": {"Vzz_1e21_V_per_m2": -5.13, "asymmetry": 0.0, "isotope": "137Ba", "quadrupole_coupling_size_MHz": 29.3, "highest_NQR_line_MHz": 14.6}, "V": {"Vzz_1e21_V_per_m2": 0.32, "asymmetry": 0.0, "isotope": "51V", "quadrupole_coupling_size_MHz": 0.403, "highest_NQR_line_MHz": 0.086}, "Cl": {"Vzz_1e21_V_per_m2": -6.42, "asymmetry": 0.21, "Vzz_axis": "at 88° to its shortest bond (to V)", "isotope": "35Cl", "quadrupole_coupling_size_MHz": 12.7, "highest_NQR_line_MHz": 6.38}}}, "ground_state": {"method": "r²SCAN+U+rVV10", "program": "dft", "energy_above_hull_meV_per_atom": 55, "magnetic_order": "ferromagnetic", "kind_of_order_is_decided_in_this_method": false}, "notes_on_the_results": {"notes": ["By Löwdin's projections, Cl's p orbital along the axis of Vzz holds 1.92 electrons, and the two across it 1.81 each on average. These counts move charge from anions to cations, so they compare only between sites with like neighbours, and to about 0.03 electron. In our tests an imbalance of under 0.2 electron followed the gradient poorly.", "The remaining notes are on the crystal's structure and ground state.", "The magnetic order is undecided, since the lowest states are too close to rank with confidence.", "The gap depends on the order: in r²SCAN+U+rVV10 and on the same k-points, another state, with opposed spins and no net moment, has a gap that is 0.14 eV wider."]}, "run_times": {"this_property": ["r²SCAN+U+rVV10 single point with electric field gradients (9 atoms, 192 k-points, spin-polarised): 58 s on 4 vCPUs (Intel Xeon).", "r²SCAN+U+rVV10 single point (9 atoms, 192 k-points, spin-polarised): 77 s on 4 vCPUs (Intel Xeon).", "Together these used 9.0 vCPU-minutes."]}}